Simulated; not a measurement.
{"material": "Pt in Ag", "family": "solutes and stacking faults in silver and gold", "design": {"metal": "Ag", "solute": "Pt"}, "subject": "A solute's effect on the intrinsic stacking fault of an fcc metal", "method": "The DFT code: r²SCAN with PAW at 420 eV and Gaussian smearing of 0.2 eV, extrapolated to none. Periodic stacks of six close-packed layers of four atoms, with and without an intrinsic fault, have their atoms relaxed in a fixed cell, on a mesh of 15×15×5 k-points, or 17×17×6 in Cu. A solute's volume comes from the stress in a cube of 108 atoms, which the learned potential PET-OMat relaxes first. It has 6×6×6 k-points, or 3×3×3 where a solute off centre leaves too little symmetry, which moved three solutes' volumes by 0.3 to 0.8 Å³. Solutes from Ti to Co, Nb to Ru and Ta to Os are given a starting spin. If PET-OMat finds that a rattle lowers any stack with the solute, all four start from its rattled minima. Those stacks, and the ones with spin in Ag or Au, have 11×11×4 k-points, or 13×13×5 in Cu.", "check_against_measurements": {"summary": "Six pure metals' faults were compared with the medians of electron microscopy's values (among them Cockayne 1971, Stobbs 1971, Jenkins 1972, Carter 1977, Mills 1989 and Balk 2001), and the ratio between two of them was about 30% off. Five solutes' slopes were 1.6 mJ/m² off for each at.%, against 2.7 for predicting no change: Sn in Ag (Ruff 1967), and in Cu, where ours were all steeper, Al (Carter 1977 and others), Mn (Phil. Mag. A 56, 161, 1987), Zn (Howie 1961) and Ge (J. Phys. Soc. Japan 18 Suppl. II, 118, 1963), the last two being single alloys of 8 to 10 at.% that we set against other studies' pure Cu. A sixth, Mg in Al (Kritzinger 1967), whose measured change is within its own error, was missed by 36. Those slopes took the pure metal as the zero. After tests in thicker stacks the third layer replaced it, and the same five are then 0.95 mJ/m² off, which is no fresh test. Differences between solutes were tested only within Cu, while nothing checks a solute in Au or the added volume.", "properties": {"slope of the stacking-fault energy": {"bar": "missed, with an error of 1.6 mJ/m² on five solutes in Cu and Ag, which is just at the bar and beats the 2.7 of predicting no change, though counting an imprecise measurement in Al would make both about 15, and the slope's zero has since been changed", "least_change_taken_as_resolved": "2.4 mJ/m² per at.%"}}}, "limits": "All is at 0 K. The solute takes the place of a metal atom and lies at random, so it doesn't gather at the fault, and whether it would dissolve or precipitate isn't tested. Each solute has six images of itself two bond lengths away in its layer, with their spins parallel. The third layer is the slope's zero, which leaves out whatever the solute does from afar, as by swelling the lattice. For six solutes in Cu, five of them picked since their third layer lay far from the pure metal's value, stacks of twelve layers gave slopes within 1.0 mJ/m² of these with their own farthest layer as the zero, and within 2.6 with the pure metal as the zero. All four slopes that were checked in Cu were 0.4 to 1.2 mJ/m² too negative, so the sign of a slope smaller than that is unsure. A solute with spin starts from one state in each cell, and no lower one is sought. In the DFT code, another start lowered the unrelaxed stack with the solute beside the fault by 0.04 to 0.06 eV for Ti in Ag, by 0.02 for V in Au, and by under 0.01 for six other pairs. There 0.01 eV is 0.4 mJ/m² in the slope, so the sign of Ti's in Ag is unsure.", "values": [{"property": "volume that one dissolved atom adds", "value": -2.991, "unit": "Å³"}, {"property": "stacking-fault energy of the pure metal", "value": 18.212, "unit": "mJ/m²"}, {"property": "slope of the stacking-fault energy", "value": 1.562, "unit": "mJ/m² per at.%"}], "report": "Ag is fcc here, with a = 4.105 Å and a bulk modulus of 102 GPa.\nIn the grain, Pt (in place of one Ag, 12 neighbours at 2.88 Å and the next at 4.12) changes the volume by -2.99 Å³, or -17% of one Ag atom's. The learned potential PET-OMat relaxed that cell, and r²SCAN's forces on it were too small to ask for a further step.\nAt 0 K, the intrinsic stacking fault of pure Ag costs 18.2 mJ/m². With Pt as a quarter of the first, second or third layer from the fault, it costs 31.0, 22.0 or 16.7. In so thin a stack the solute's images can shift all three alike, so the third is taken as the zero. A random solution has the first two's differences from it on both sides of the fault, so each at.% changes the fault's energy by +1.56 mJ/m².", "cells": [{"cell": "clean grain", "dft_version": "0.2.0", "k_mesh": [6, 6, 6], "energy_eV": -821225.5032094361, "stress_GPa": [[0.0319, -0.0, 0.0], [-0.0, 0.0319, -0.0], [0.0, -0.0, 0.0319]], "total_site_moment_bohr_magnetons": 0.0, "start_made_by": "the ideal lattice", "start_angstrom": {"symbols": ["Ag", "Ag", "Ag", "Ag", "Ag", "Ag", "Ag", "Ag", "Ag", "Ag", "Ag", "Ag", "Ag", "Ag", "Ag", "Ag", "Ag", "Ag", "Ag", "Ag", "Ag", "Ag", "Ag", "Ag", "Ag", "Ag", "Ag", "Ag", "Ag", "Ag", "Ag", "Ag", "Ag", "Ag", "Ag", "Ag", "Ag", "Ag", "Ag", "Ag", "Ag", "Ag", "Ag", "Ag", "Ag", "Ag", "Ag", "Ag", "Ag", "Ag", "Ag", "Ag", "Ag", "Ag", "Ag", "Ag", "Ag", "Ag", "Ag", "Ag", "Ag", "Ag", "Ag", "Ag", "Ag", "Ag", "Ag", "Ag", "Ag", "Ag", "Ag", "Ag", "Ag", "Ag", "Ag", "Ag", "Ag", "Ag", "Ag", "Ag", "Ag", "Ag", "Ag", "Ag", "Ag", "Ag", "Ag", "Ag", "Ag", "Ag", "Ag", "Ag", "Ag", "Ag", "Ag", "Ag", "Ag", "Ag", "Ag", "Ag", "Ag", "Ag", "Ag", "Ag", "Ag", "Ag", "Ag", "Ag"], "cell": [[12.3144, 0.0, 0.0], [0.0, 12.3144, 0.0], [0.0, 0.0, 12.3144]], "positions": [[0.0, 0.0, 0.0], [0.0, 2.0524, 2.0524], [2.0524, 0.0, 2.0524], [2.0524, 2.0524, 0.0], [0.0, 0.0, 4.1048], [0.0, 2.0524, 6.1572], [2.0524, 0.0, 6.1572], [2.0524, 2.0524, 4.1048], [0.0, 0.0, 8.2096], [0.0, 2.0524, 10.262], [2.0524, 0.0, 10.262], [2.0524, 2.0524, 8.2096], [0.0, 4.1048, 0.0], [0.0, 6.1572, 2.0524], [2.0524, 4.1048, 2.0524], [2.0524, 6.1572, 0.0], [0.0, 4.1048, 4.1048], [0.0, 6.1572, 6.1572], [2.0524, 4.1048, 6.1572], [2.0524, 6.1572, 4.1048], [0.0, 4.1048, 8.2096], [0.0, 6.1572, 10.262], [2.0524, 4.1048, 10.262], [2.0524, 6.1572, 8.2096], [0.0, 8.2096, 0.0], [0.0, 10.262, 2.0524], [2.0524, 8.2096, 2.0524], [2.0524, 10.262, 0.0], [0.0, 8.2096, 4.1048], [0.0, 10.262, 6.1572], [2.0524, 8.2096, 6.1572], [2.0524, 10.262, 4.1048], [0.0, 8.2096, 8.2096], [0.0, 10.262, 10.262], [2.0524, 8.2096, 10.262], [2.0524, 10.262, 8.2096], [4.1048, 0.0, 0.0], [4.1048, 2.0524, 2.0524], [6.1572, 0.0, 2.0524], [6.1572, 2.0524, 0.0], [4.1048, 0.0, 4.1048], [4.1048, 2.0524, 6.1572], [6.1572, 0.0, 6.1572], [6.1572, 2.0524, 4.1048], [4.1048, 0.0, 8.2096], [4.1048, 2.0524, 10.262], [6.1572, 0.0, 10.262], [6.1572, 2.0524, 8.2096], [4.1048, 4.1048, 0.0], [4.1048, 6.1572, 2.0524], [6.1572, 4.1048, 2.0524], [6.1572, 6.1572, 0.0], [4.1048, 4.1048, 4.1048], [4.1048, 6.1572, 6.1572], [6.1572, 4.1048, 6.1572], [6.1572, 6.1572, 4.1048], [4.1048, 4.1048, 8.2096], [4.1048, 6.1572, 10.262], [6.1572, 4.1048, 10.262], [6.1572, 6.1572, 8.2096], [4.1048, 8.2096, 0.0], [4.1048, 10.262, 2.0524], [6.1572, 8.2096, 2.0524], [6.1572, 10.262, 0.0], [4.1048, 8.2096, 4.1048], [4.1048, 10.262, 6.1572], [6.1572, 8.2096, 6.1572], [6.1572, 10.262, 4.1048], [4.1048, 8.2096, 8.2096], [4.1048, 10.262, 10.262], [6.1572, 8.2096, 10.262], [6.1572, 10.262, 8.2096], [8.2096, 0.0, 0.0], [8.2096, 2.0524, 2.0524], [10.262, 0.0, 2.0524], [10.262, 2.0524, 0.0], [8.2096, 0.0, 4.1048], [8.2096, 2.0524, 6.1572], [10.262, 0.0, 6.1572], [10.262, 2.0524, 4.1048], [8.2096, 0.0, 8.2096], [8.2096, 2.0524, 10.262], [10.262, 0.0, 10.262], [10.262, 2.0524, 8.2096], [8.2096, 4.1048, 0.0], [8.2096, 6.1572, 2.0524], [10.262, 4.1048, 2.0524], [10.262, 6.1572, 0.0], [8.2096, 4.1048, 4.1048], [8.2096, 6.1572, 6.1572], [10.262, 4.1048, 6.1572], [10.262, 6.1572, 4.1048], [8.2096, 4.1048, 8.2096], [8.2096, 6.1572, 10.262], [10.262, 4.1048, 10.262], [10.262, 6.1572, 8.2096], [8.2096, 8.2096, 0.0], [8.2096, 10.262, 2.0524], [10.262, 8.2096, 2.0524], [10.262, 10.262, 0.0], [8.2096, 8.2096, 4.1048], [8.2096, 10.262, 6.1572], [10.262, 8.2096, 6.1572], [10.262, 10.262, 4.1048], [8.2096, 8.2096, 8.2096], [8.2096, 10.262, 10.262], [10.262, 8.2096, 10.262], [10.262, 10.262, 8.2096]]}, "relaxed_by_dft_angstrom": {"symbols": ["Ag", "Ag", "Ag", "Ag", "Ag", "Ag", "Ag", "Ag", "Ag", "Ag", "Ag", "Ag", "Ag", "Ag", "Ag", "Ag", "Ag", "Ag", "Ag", "Ag", "Ag", "Ag", "Ag", "Ag", "Ag", "Ag", "Ag", "Ag", "Ag", "Ag", "Ag", "Ag", "Ag", "Ag", "Ag", "Ag", "Ag", "Ag", "Ag", "Ag", "Ag", "Ag", "Ag", "Ag", "Ag", "Ag", "Ag", "Ag", "Ag", "Ag", "Ag", "Ag", "Ag", "Ag", "Ag", "Ag", "Ag", "Ag", "Ag", "Ag", "Ag", "Ag", "Ag", "Ag", "Ag", "Ag", "Ag", "Ag", "Ag", "Ag", "Ag", "Ag", "Ag", "Ag", "Ag", "Ag", "Ag", "Ag", "Ag", "Ag", "Ag", "Ag", "Ag", "Ag", "Ag", "Ag", "Ag", "Ag", "Ag", "Ag", "Ag", "Ag", "Ag", "Ag", "Ag", "Ag", "Ag", "Ag", "Ag", "Ag", "Ag", "Ag", "Ag", "Ag", "Ag", "Ag", "Ag", "Ag"], "cell": [[12.3144, 0.0, 0.0], [0.0, 12.3144, 0.0], [0.0, 0.0, 12.3144]], "positions": [[0.0, 0.0, 0.0], [0.0, 2.0524, 2.0524], [2.0524, 0.0, 2.0524], [2.0524, 2.0524, 0.0], [0.0, 0.0, 4.1048], [0.0, 2.0524, 6.1572], [2.0524, 0.0, 6.1572], [2.0524, 2.0524, 4.1048], [0.0, 0.0, 8.2096], [0.0, 2.0524, 10.262], [2.0524, 0.0, 10.262], [2.0524, 2.0524, 8.2096], [0.0, 4.1048, 0.0], [0.0, 6.1572, 2.0524], [2.0524, 4.1048, 2.0524], [2.0524, 6.1572, 0.0], [0.0, 4.1048, 4.1048], [0.0, 6.1572, 6.1572], [2.0524, 4.1048, 6.1572], [2.0524, 6.1572, 4.1048], [0.0, 4.1048, 8.2096], [0.0, 6.1572, 10.262], [2.0524, 4.1048, 10.262], [2.0524, 6.1572, 8.2096], [0.0, 8.2096, 0.0], [0.0, 10.262, 2.0524], [2.0524, 8.2096, 2.0524], [2.0524, 10.262, 0.0], [0.0, 8.2096, 4.1048], [0.0, 10.262, 6.1572], [2.0524, 8.2096, 6.1572], [2.0524, 10.262, 4.1048], [0.0, 8.2096, 8.2096], [0.0, 10.262, 10.262], [2.0524, 8.2096, 10.262], [2.0524, 10.262, 8.2096], [4.1048, 0.0, 0.0], [4.1048, 2.0524, 2.0524], [6.1572, 0.0, 2.0524], [6.1572, 2.0524, 0.0], [4.1048, 0.0, 4.1048], [4.1048, 2.0524, 6.1572], [6.1572, 0.0, 6.1572], [6.1572, 2.0524, 4.1048], [4.1048, 0.0, 8.2096], [4.1048, 2.0524, 10.262], [6.1572, 0.0, 10.262], [6.1572, 2.0524, 8.2096], [4.1048, 4.1048, 0.0], [4.1048, 6.1572, 2.0524], [6.1572, 4.1048, 2.0524], [6.1572, 6.1572, 0.0], [4.1048, 4.1048, 4.1048], [4.1048, 6.1572, 6.1572], [6.1572, 4.1048, 6.1572], [6.1572, 6.1572, 4.1048], [4.1048, 4.1048, 8.2096], [4.1048, 6.1572, 10.262], [6.1572, 4.1048, 10.262], [6.1572, 6.1572, 8.2096], [4.1048, 8.2096, 0.0], [4.1048, 10.262, 2.0524], [6.1572, 8.2096, 2.0524], [6.1572, 10.262, 0.0], [4.1048, 8.2096, 4.1048], [4.1048, 10.262, 6.1572], [6.1572, 8.2096, 6.1572], [6.1572, 10.262, 4.1048], [4.1048, 8.2096, 8.2096], [4.1048, 10.262, 10.262], [6.1572, 8.2096, 10.262], [6.1572, 10.262, 8.2096], [8.2096, 0.0, 0.0], [8.2096, 2.0524, 2.0524], [10.262, 0.0, 2.0524], [10.262, 2.0524, 0.0], [8.2096, 0.0, 4.1048], [8.2096, 2.0524, 6.1572], [10.262, 0.0, 6.1572], [10.262, 2.0524, 4.1048], [8.2096, 0.0, 8.2096], [8.2096, 2.0524, 10.262], [10.262, 0.0, 10.262], [10.262, 2.0524, 8.2096], [8.2096, 4.1048, 0.0], [8.2096, 6.1572, 2.0524], [10.262, 4.1048, 2.0524], [10.262, 6.1572, 0.0], [8.2096, 4.1048, 4.1048], [8.2096, 6.1572, 6.1572], [10.262, 4.1048, 6.1572], [10.262, 6.1572, 4.1048], [8.2096, 4.1048, 8.2096], [8.2096, 6.1572, 10.262], [10.262, 4.1048, 10.262], [10.262, 6.1572, 8.2096], [8.2096, 8.2096, 0.0], [8.2096, 10.262, 2.0524], [10.262, 8.2096, 2.0524], [10.262, 10.262, 0.0], [8.2096, 8.2096, 4.1048], [8.2096, 10.262, 6.1572], [10.262, 8.2096, 6.1572], [10.262, 10.262, 4.1048], [8.2096, 8.2096, 8.2096], [8.2096, 10.262, 10.262], [10.262, 8.2096, 10.262], [10.262, 10.262, 8.2096]]}}, {"cell": "grain with one Pt", "site": "in place of one Ag, 12 neighbours at 2.88 Å and the next at 4.12", "energy_from_the_grain_eV": 0.0, "k_mesh": [6, 6, 6], "energy_eV": -826158.5222804488, "stress_GPa": [[0.1956, -0.0, -0.0], [-0.0, 0.1956, -0.0], [-0.0, -0.0, 0.1956]], "total_site_moment_bohr_magnetons": 0.0, "start_made_by": "relaxation in the learned potential PET-OMat", "start_angstrom": {"symbols": ["Pt", "Ag", "Ag", "Ag", "Ag", "Ag", "Ag", "Ag", "Ag", "Ag", "Ag", "Ag", "Ag", "Ag", "Ag", "Ag", "Ag", "Ag", "Ag", "Ag", "Ag", "Ag", "Ag", "Ag", "Ag", "Ag", "Ag", "Ag", "Ag", "Ag", "Ag", "Ag", "Ag", "Ag", "Ag", "Ag", "Ag", "Ag", "Ag", "Ag", "Ag", "Ag", "Ag", "Ag", "Ag", "Ag", "Ag", "Ag", "Ag", "Ag", "Ag", "Ag", "Ag", "Ag", "Ag", "Ag", "Ag", "Ag", "Ag", "Ag", "Ag", "Ag", "Ag", "Ag", "Ag", "Ag", "Ag", "Ag", "Ag", "Ag", "Ag", "Ag", "Ag", "Ag", "Ag", "Ag", "Ag", "Ag", "Ag", "Ag", "Ag", "Ag", "Ag", "Ag", "Ag", "Ag", "Ag", "Ag", "Ag", "Ag", "Ag", "Ag", "Ag", "Ag", "Ag", "Ag", "Ag", "Ag", "Ag", "Ag", "Ag", "Ag", "Ag", "Ag", "Ag", "Ag", "Ag", "Ag"], "cell": [[12.3144, 0.0, 0.0], [0.0, 12.3144, 0.0], [0.0, 0.0, 12.3144]], "positions": [[0.001142, 0.002503, 0.005775], [0.001142, 2.037142, 2.040414], [2.035781, 0.002503, 2.040414], [2.035781, 2.037142, 0.005775], [0.001142, 0.002503, 4.122193], [0.001142, 2.057357, 6.162975], [2.055995, 0.002503, 6.162975], [2.050741, 2.052102, 4.107325], [0.001142, 0.002503, 8.203757], [0.001142, 2.037142, 10.285536], [2.035781, 0.002503, 10.285536], [2.050741, 2.052102, 8.218625], [0.001142, 4.118921, 0.005775], [0.001142, 6.159703, 2.060629], [2.050741, 4.104053, 2.055374], [2.055995, 6.159703, 0.005775], [0.001142, 4.097455, 4.100727], [0.001142, 6.159703, 6.162975], [2.051303, 4.10639, 6.162975], [2.051303, 6.159703, 4.109662], [0.001142, 4.097455, 8.225223], [0.001142, 6.159703, 10.265321], [2.050741, 4.104053, 10.270576], [2.051303, 6.159703, 8.216288], [0.001142, 8.200485, 0.005775], [0.001142, 10.282264, 2.040414], [2.050741, 8.215353, 2.055374], [2.035781, 10.282264, 0.005775], [0.001142, 8.221951, 4.100727], [0.001142, 10.262049, 6.162975], [2.051303, 8.213016, 6.162975], [2.050741, 10.267304, 4.107325], [0.001142, 8.221951, 8.225223], [0.001142, 10.282264, 10.285536], [2.050741, 8.215353, 10.270576], [2.050741, 10.267304, 8.218625], [4.117559, 0.002503, 0.005775], [4.102691, 2.052102, 2.055374], [6.158342, 0.002503, 2.060629], [6.158342, 2.057357, 0.005775], [4.096094, 0.002503, 4.100727], [4.105029, 2.052665, 6.162975], [6.158342, 0.002503, 6.162975], [6.158342, 2.052665, 4.109662], [4.096094, 0.002503, 8.225223], [4.102691, 2.052102, 10.270576], [6.158342, 0.002503, 10.265321], [6.158342, 2.052665, 8.216288], [4.096094, 4.097455, 0.005775], [4.105029, 6.159703, 2.055937], [6.158342, 4.10639, 2.055937], [6.158342, 6.159703, 0.005775], [4.104379, 4.10574, 4.109012], [4.104697, 6.159703, 6.162975], [6.158342, 4.106058, 6.162975], [6.158342, 6.159703, 4.10933], [4.104379, 4.10574, 8.216938], [4.105029, 6.159703, 10.270014], [6.158342, 4.10639, 10.270014], [6.158342, 6.159703, 8.21662], [4.096094, 8.221951, 0.005775], [4.102691, 10.267304, 2.055374], [6.158342, 8.213016, 2.055937], [6.158342, 10.262049, 0.005775], [4.104379, 8.213666, 4.109012], [4.105029, 10.266742, 6.162975], [6.158342, 8.213348, 6.162975], [6.158342, 10.266742, 4.109662], [4.104379, 8.213666, 8.216938], [4.102691, 10.267304, 10.270576], [6.158342, 8.213016, 10.270014], [6.158342, 10.266742, 8.216288], [8.199124, 0.002503, 0.005775], [8.213992, 2.052102, 2.055374], [10.280902, 0.002503, 2.040414], [10.280902, 2.037142, 0.005775], [8.220589, 0.002503, 4.100727], [8.211654, 2.052665, 6.162975], [10.260688, 0.002503, 6.162975], [10.265942, 2.052102, 4.107325], [8.220589, 0.002503, 8.225223], [8.213992, 2.052102, 10.270576], [10.280902, 0.002503, 10.285536], [10.265942, 2.052102, 8.218625], [8.220589, 4.097455, 0.005775], [8.211654, 6.159703, 2.055937], [10.265942, 4.104053, 2.055374], [10.260688, 6.159703, 0.005775], [8.212304, 4.10574, 4.109012], [8.211986, 6.159703, 6.162975], [10.26538, 4.10639, 6.162975], [10.26538, 6.159703, 4.109662], [8.212304, 4.10574, 8.216938], [8.211654, 6.159703, 10.270014], [10.265942, 4.104053, 10.270576], [10.26538, 6.159703, 8.216288], [8.220589, 8.221951, 0.005775], [8.213992, 10.267304, 2.055374], [10.265942, 8.215353, 2.055374], [10.280902, 10.282264, 0.005775], [8.212304, 8.213666, 4.109012], [8.211654, 10.266742, 6.162975], [10.26538, 8.213016, 6.162975], [10.265942, 10.267304, 4.107325], [8.212304, 8.213666, 8.216938], [8.213992, 10.267304, 10.270576], [10.265942, 8.215353, 10.270576], [10.265942, 10.267304, 8.218625]]}, "relaxed_by_dft_angstrom": {"symbols": ["Pt", "Ag", "Ag", "Ag", "Ag", "Ag", "Ag", "Ag", "Ag", "Ag", "Ag", "Ag", "Ag", "Ag", "Ag", "Ag", "Ag", "Ag", "Ag", "Ag", "Ag", "Ag", "Ag", "Ag", "Ag", "Ag", "Ag", "Ag", "Ag", "Ag", "Ag", "Ag", "Ag", "Ag", "Ag", "Ag", "Ag", "Ag", "Ag", "Ag", "Ag", "Ag", "Ag", "Ag", "Ag", "Ag", "Ag", "Ag", "Ag", "Ag", "Ag", "Ag", "Ag", "Ag", "Ag", "Ag", "Ag", "Ag", "Ag", "Ag", "Ag", "Ag", "Ag", "Ag", "Ag", "Ag", "Ag", "Ag", "Ag", "Ag", "Ag", "Ag", "Ag", "Ag", "Ag", "Ag", "Ag", "Ag", "Ag", "Ag", "Ag", "Ag", "Ag", "Ag", "Ag", "Ag", "Ag", "Ag", "Ag", "Ag", "Ag", "Ag", "Ag", "Ag", "Ag", "Ag", "Ag", "Ag", "Ag", "Ag", "Ag", "Ag", "Ag", "Ag", "Ag", "Ag", "Ag", "Ag"], "cell": [[12.3144, 0.0, 0.0], [0.0, 12.3144, 0.0], [0.0, 0.0, 12.3144]], "positions": [[0.001142, 0.002503, 0.005775], [0.001142, 2.037142, 2.040414], [2.035781, 0.002503, 2.040414], [2.035781, 2.037142, 0.005775], [0.001142, 0.002503, 4.122193], [0.001142, 2.057357, 6.162975], [2.055996, 0.002503, 6.162975], [2.050741, 2.052102, 4.107325], [0.001142, 0.002503, 8.203757], [0.001142, 2.037142, 10.285536], [2.035781, 0.002503, 10.285536], [2.050741, 2.052102, 8.218625], [0.001142, 4.118921, 0.005775], [0.001142, 6.159703, 2.060629], [2.050741, 4.104053, 2.055374], [2.055996, 6.159703, 0.005775], [0.001142, 4.097455, 4.100727], [0.001142, 6.159703, 6.162975], [2.051303, 4.10639, 6.162975], [2.051303, 6.159703, 4.109662], [0.001142, 4.097455, 8.225223], [0.001142, 6.159703, 10.265321], [2.050741, 4.104053, 10.270576], [2.051303, 6.159703, 8.216288], [0.001142, 8.200485, 0.005775], [0.001142, 10.282264, 2.040414], [2.050741, 8.215353, 2.055374], [2.035781, 10.282264, 0.005775], [0.001142, 8.221951, 4.100727], [0.001142, 10.262049, 6.162975], [2.051303, 8.213016, 6.162975], [2.050741, 10.267304, 4.107325], [0.001142, 8.221951, 8.225223], [0.001142, 10.282264, 10.285536], [2.050741, 8.215353, 10.270576], [2.050741, 10.267304, 8.218625], [4.11756, 0.002503, 0.005775], [4.102692, 2.052102, 2.055374], [6.158342, 0.002503, 2.060629], [6.158342, 2.057357, 0.005775], [4.096094, 0.002503, 4.100727], [4.105029, 2.052665, 6.162975], [6.158342, 0.002503, 6.162975], [6.158342, 2.052665, 4.109662], [4.096094, 0.002503, 8.225223], [4.102692, 2.052102, 10.270576], [6.158342, 0.002503, 10.265321], [6.158342, 2.052665, 8.216288], [4.096094, 4.097455, 0.005775], [4.105029, 6.159703, 2.055937], [6.158342, 4.10639, 2.055937], [6.158342, 6.159703, 0.005775], [4.104379, 4.10574, 4.109012], [4.104697, 6.159703, 6.162975], [6.158342, 4.106058, 6.162975], [6.158342, 6.159703, 4.10933], [4.104379, 4.10574, 8.216938], [4.105029, 6.159703, 10.270014], [6.158342, 4.10639, 10.270014], [6.158342, 6.159703, 8.21662], [4.096094, 8.221951, 0.005775], [4.102692, 10.267304, 2.055374], [6.158342, 8.213016, 2.055937], [6.158342, 10.262049, 0.005775], [4.104379, 8.213666, 4.109012], [4.105029, 10.266742, 6.162975], [6.158342, 8.213348, 6.162975], [6.158342, 10.266742, 4.109662], [4.104379, 8.213666, 8.216938], [4.102692, 10.267304, 10.270576], [6.158342, 8.213016, 10.270014], [6.158342, 10.266742, 8.216288], [8.199124, 0.002503, 0.005775], [8.213992, 2.052102, 2.055374], [10.280902, 0.002503, 2.040414], [10.280902, 2.037142, 0.005775], [8.22059, 0.002503, 4.100727], [8.211654, 2.052665, 6.162975], [10.260688, 0.002503, 6.162975], [10.265942, 2.052102, 4.107325], [8.22059, 0.002503, 8.225223], [8.213992, 2.052102, 10.270576], [10.280902, 0.002503, 10.285536], [10.265942, 2.052102, 8.218625], [8.22059, 4.097455, 0.005775], [8.211654, 6.159703, 2.055937], [10.265942, 4.104053, 2.055374], [10.260688, 6.159703, 0.005775], [8.212304, 4.10574, 4.109012], [8.211986, 6.159703, 6.162975], [10.26538, 4.10639, 6.162975], [10.26538, 6.159703, 4.109662], [8.212304, 4.10574, 8.216938], [8.211654, 6.159703, 10.270014], [10.265942, 4.104053, 10.270576], [10.26538, 6.159703, 8.216288], [8.22059, 8.221951, 0.005775], [8.213992, 10.267304, 2.055374], [10.265942, 8.215353, 2.055374], [10.280902, 10.282264, 0.005775], [8.212304, 8.213666, 4.109012], [8.211654, 10.266742, 6.162975], [10.26538, 8.213016, 6.162975], [10.265942, 10.267304, 4.107325], [8.212304, 8.213666, 8.216938], [8.213992, 10.267304, 10.270576], [10.265942, 8.215353, 10.270576], [10.265942, 10.267304, 8.218625]]}}, {"cell": "close-packed stack, pure, with no fault", "dft_version": "0.2.0", "k_mesh": [15, 15, 5], "energy_eV": -182494.56517566176, "stress_GPa": [[0.1023, 0.0, 0.0], [0.0, 0.1023, 0.0], [0.0, 0.0, -0.0302]], "total_site_moment_bohr_magnetons": 0.0, "start_made_by": "the ideal lattice", "start_angstrom": {"symbols": ["Ag", "Ag", "Ag", "Ag", "Ag", "Ag", "Ag", "Ag", "Ag", "Ag", "Ag", "Ag", "Ag", "Ag", "Ag", "Ag", "Ag", "Ag", "Ag", "Ag", "Ag", "Ag", "Ag", "Ag"], "cell": [[5.805347, -0.0, 0.0], [2.902673, 5.027578, 0.0], [0.0, 0.0, 14.220137]], "positions": [[0.0, 0.0, 0.0], [1.451337, 2.513789, 0.0], [2.902673, -0.0, 0.0], [4.35401, 2.513789, 0.0], [1.451337, 0.83793, 2.370023], [2.902673, 3.351718, 2.370023], [4.35401, 0.83793, 2.370023], [5.805347, 3.351718, 2.370023], [2.902673, 1.675859, 4.740046], [4.35401, 4.189648, 4.740046], [5.805347, 1.675859, 4.740046], [7.256683, 4.189648, 4.740046], [4.35401, 2.513789, 7.110069], [2.902673, 0.0, 7.110069], [1.451337, 2.513789, 7.110069], [-0.0, 0.0, 7.110069], [5.805347, 3.351718, 9.480091], [4.35401, 0.83793, 9.480091], [2.902673, 3.351718, 9.480091], [1.451337, 0.83793, 9.480091], [7.256683, 4.189648, 11.850114], [5.805347, 1.675859, 11.850114], [4.35401, 4.189648, 11.850114], [2.902673, 1.675859, 11.850114]]}, "relaxed_by_dft_angstrom": {"symbols": ["Ag", "Ag", "Ag", "Ag", "Ag", "Ag", "Ag", "Ag", "Ag", "Ag", "Ag", "Ag", "Ag", "Ag", "Ag", "Ag", "Ag", "Ag", "Ag", "Ag", "Ag", "Ag", "Ag", "Ag"], "cell": [[5.805347, 0.0, 0.0], [2.902673, 5.027578, 0.0], [0.0, 0.0, 14.220137]], "positions": [[-0.0, -0.0, 0.0], [1.451336, 2.513789, 0.0], [2.902674, -0.0, 0.0], [4.35401, 2.513789, 0.0], [1.451337, 0.837929, 2.370023], [2.902673, 3.351718, 2.370023], [4.35401, 0.837929, 2.370023], [5.805347, 3.351718, 2.370023], [2.902673, 1.675859, 4.740046], [4.35401, 4.189648, 4.740046], [5.805347, 1.675859, 4.740046], [7.256683, 4.189648, 4.740046], [4.35401, 2.513789, 7.110069], [2.902674, -0.0, 7.110069], [1.451336, 2.513789, 7.110069], [-0.0, -0.0, 7.110069], [5.805347, 3.351718, 9.480091], [4.35401, 0.837929, 9.480091], [2.902673, 3.351718, 9.480091], [1.451337, 0.837929, 9.480091], [7.256683, 4.189648, 11.850114], [5.805347, 1.675859, 11.850114], [4.35401, 4.189648, 11.850114], [2.902673, 1.675859, 11.850114]]}}, {"cell": "close-packed stack, pure, with a fault", "dft_version": "0.2.0", "k_mesh": [15, 15, 5], "energy_eV": -182494.53199913597, "stress_GPa": [[0.1084, -0.0008, 0.0215], [-0.0008, 0.1075, -0.0124], [0.0215, -0.0124, -0.2204]], "total_site_moment_bohr_magnetons": 0.0, "start_made_by": "the ideal lattice", "start_angstrom": {"symbols": ["Ag", "Ag", "Ag", "Ag", "Ag", "Ag", "Ag", "Ag", "Ag", "Ag", "Ag", "Ag", "Ag", "Ag", "Ag", "Ag", "Ag", "Ag", "Ag", "Ag", "Ag", "Ag", "Ag", "Ag"], "cell": [[5.805347, -0.0, 0.0], [2.902673, 5.027578, 0.0], [-1.451337, 0.83793, 14.220137]], "positions": [[0.0, 0.0, 0.0], [1.451337, 2.513789, 0.0], [2.902673, -0.0, 0.0], [4.35401, 2.513789, 0.0], [1.451337, 0.83793, 2.370023], [2.902673, 3.351718, 2.370023], [4.35401, 0.83793, 2.370023], [5.805347, 3.351718, 2.370023], [2.902673, 1.675859, 4.740046], [4.35401, 4.189648, 4.740046], [5.805347, 1.675859, 4.740046], [7.256683, 4.189648, 4.740046], [4.35401, 2.513789, 7.110069], [5.805347, 5.027578, 7.110069], [1.451337, 2.513789, 7.110069], [2.902673, 5.027578, 7.110069], [5.805347, 3.351718, 9.480091], [4.35401, 0.83793, 9.480091], [2.902673, 3.351718, 9.480091], [1.451337, 0.83793, 9.480091], [1.451337, 4.189648, 11.850114], [0.0, 1.675859, 11.850114], [4.35401, 4.189648, 11.850114], [2.902673, 1.675859, 11.850114]]}, "relaxed_by_dft_angstrom": {"symbols": ["Ag", "Ag", "Ag", "Ag", "Ag", "Ag", "Ag", "Ag", "Ag", "Ag", "Ag", "Ag", "Ag", "Ag", "Ag", "Ag", "Ag", "Ag", "Ag", "Ag", "Ag", "Ag", "Ag", "Ag"], "cell": [[5.805347, 0.0, 0.0], [2.902673, 5.027578, 0.0], [-1.451337, 0.83793, 14.220137]], "positions": [[-0.00011, 6.3e-05, 0.003446], [1.451227, 2.513852, 0.003446], [2.902564, 6.3e-05, 0.003446], [4.3539, 2.513852, 0.003446], [1.451288, 0.837958, 2.375123], [2.902624, 3.351747, 2.375123], [4.353961, 0.837958, 2.375123], [5.805298, 3.351747, 2.375123], [2.902654, 1.67587, 4.741737], [4.353991, 4.189659, 4.741737], [5.805328, 1.67587, 4.741737], [7.256664, 4.189659, 4.741737], [4.354029, 2.513778, 7.108378], [5.805366, 5.027567, 7.108378], [1.451356, 2.513778, 7.108378], [2.902692, 5.027567, 7.108378], [5.805396, 3.35169, 9.474992], [4.354059, 0.837901, 9.474992], [2.902722, 3.35169, 9.474992], [1.451386, 0.837901, 9.474992], [1.451446, 4.189585, 11.846668], [0.00011, 1.675796, 11.846668], [4.35412, 4.189585, 11.846668], [2.902783, 1.675796, 11.846668]]}}, {"cell": "close-packed stack, one Pt, with no fault", "k_mesh": [15, 15, 5], "energy_eV": -187427.605648353, "stress_GPa": [[0.0913, -0.0, 0.0], [-0.0, 0.0913, 0.0], [0.0, 0.0, 0.0402]], "total_site_moment_bohr_magnetons": 0.0, "start_made_by": "the ideal lattice", "start_angstrom": {"symbols": ["Pt", "Ag", "Ag", "Ag", "Ag", "Ag", "Ag", "Ag", "Ag", "Ag", "Ag", "Ag", "Ag", "Ag", "Ag", "Ag", "Ag", "Ag", "Ag", "Ag", "Ag", "Ag", "Ag", "Ag"], "cell": [[5.791205, -0.0, 0.0], [2.895602, 5.01533, 0.0], [0.0, -0.0, 14.185496]], "positions": [[0.0, 0.0, 0.0], [1.447801, 2.507665, 0.0], [2.895602, -0.0, 0.0], [4.343403, 2.507665, 0.0], [1.447801, 0.835888, 2.364249], [2.895602, 3.343553, 2.364249], [4.343403, 0.835888, 2.364249], [5.791205, 3.343553, 2.364249], [2.895602, 1.671777, 4.728499], [4.343403, 4.179442, 4.728499], [5.791205, 1.671777, 4.728499], [7.239006, 4.179442, 4.728499], [4.343403, 2.507665, 7.092748], [2.895602, -0.0, 7.092748], [1.447801, 2.507665, 7.092748], [-0.0, -0.0, 7.092748], [5.791205, 3.343553, 9.456997], [4.343403, 0.835888, 9.456997], [2.895602, 3.343553, 9.456997], [1.447801, 0.835888, 9.456997], [7.239006, 4.179442, 11.821247], [5.791205, 1.671777, 11.821247], [4.343403, 4.179442, 11.821247], [2.895602, 1.671777, 11.821247]]}, "relaxed_by_dft_angstrom": {"symbols": ["Pt", "Ag", "Ag", "Ag", "Ag", "Ag", "Ag", "Ag", "Ag", "Ag", "Ag", "Ag", "Ag", "Ag", "Ag", "Ag", "Ag", "Ag", "Ag", "Ag", "Ag", "Ag", "Ag", "Ag"], "cell": [[5.791205, 0.0, 0.0], [2.895602, 5.01533, 0.0], [0.0, 0.0, 14.185496]], "positions": [[-0.0, 0.0, -0.0], [1.447801, 2.507665, -0.0], [2.895602, 0.0, -0.0], [4.343403, 2.507665, -0.0], [1.43882, 0.830703, 2.33625], [2.895602, 3.353923, 2.33625], [4.352384, 0.830703, 2.33625], [5.791204, 3.343553, 2.377887], [2.895602, 1.671777, 4.694904], [4.341571, 4.1805, 4.723262], [5.791205, 1.669661, 4.723262], [7.240838, 4.1805, 4.723262], [4.343403, 2.507665, 7.092748], [2.895602, 0.0, 7.092748], [1.447801, 2.507665, 7.092748], [-0.0, 0.0, 7.092748], [5.791204, 3.343553, 9.490592], [4.345236, 0.83483, 9.462234], [2.895602, 3.345669, 9.462234], [1.445969, 0.83483, 9.462234], [7.247986, 4.184627, 11.849246], [5.791205, 1.661407, 11.849246], [4.334423, 4.184627, 11.849246], [2.895602, 1.671777, 11.807609]]}}, {"cell": "close-packed stack, one Pt in layer 1 from a fault", "k_mesh": [15, 15, 5], "energy_eV": -187427.54937111805, "stress_GPa": [[0.1091, -0.0048, -0.0015], [-0.0048, 0.1035, 0.0009], [-0.0015, 0.0009, -0.2472]], "total_site_moment_bohr_magnetons": 0.0, "start_made_by": "the ideal lattice", "start_angstrom": {"symbols": ["Pt", "Ag", "Ag", "Ag", "Ag", "Ag", "Ag", "Ag", "Ag", "Ag", "Ag", "Ag", "Ag", "Ag", "Ag", "Ag", "Ag", "Ag", "Ag", "Ag", "Ag", "Ag", "Ag", "Ag"], "cell": [[5.791205, -0.0, 0.0], [2.895602, 5.01533, 0.0], [-1.447801, 0.835888, 14.185496]], "positions": [[0.0, 0.0, 0.0], [1.447801, 2.507665, 0.0], [2.895602, -0.0, 0.0], [4.343403, 2.507665, 0.0], [1.447801, 0.835888, 2.364249], [2.895602, 3.343553, 2.364249], [4.343403, 0.835888, 2.364249], [5.791205, 3.343553, 2.364249], [2.895602, 1.671777, 4.728499], [4.343403, 4.179442, 4.728499], [5.791205, 1.671777, 4.728499], [7.239006, 4.179442, 4.728499], [4.343403, 2.507665, 7.092748], [5.791205, 5.01533, 7.092748], [1.447801, 2.507665, 7.092748], [2.895602, 5.01533, 7.092748], [5.791205, 3.343553, 9.456997], [4.343403, 0.835888, 9.456997], [2.895602, 3.343553, 9.456997], [1.447801, 0.835888, 9.456997], [1.447801, 4.179442, 11.821247], [-0.0, 1.671777, 11.821247], [4.343403, 4.179442, 11.821247], [2.895602, 1.671777, 11.821247]]}, "relaxed_by_dft_angstrom": {"symbols": ["Pt", "Ag", "Ag", "Ag", "Ag", "Ag", "Ag", "Ag", "Ag", "Ag", "Ag", "Ag", "Ag", "Ag", "Ag", "Ag", "Ag", "Ag", "Ag", "Ag", "Ag", "Ag", "Ag", "Ag"], "cell": [[5.791205, 0.0, 0.0], [2.895602, 5.01533, 0.0], [-1.447801, 0.835888, 14.185496]], "positions": [[0.000608, -0.000351, 0.006384], [1.442206, 2.510895, 0.003287], [2.895819, -0.007027, 0.002587], [4.349598, 2.510991, 0.002587], [1.439795, 0.83061, 2.343787], [2.89617, 3.353126, 2.343787], [4.351904, 0.83098, 2.341476], [5.791191, 3.343561, 2.383033], [2.896581, 1.671211, 4.696256], [4.342175, 4.180151, 4.728339], [5.790369, 1.669659, 4.725292], [7.240421, 4.181224, 4.725292], [4.341554, 2.506512, 7.091879], [5.791279, 5.017508, 7.091879], [1.449691, 2.506574, 7.085548], [2.895466, 5.015409, 7.094575], [5.794939, 3.341397, 9.46218], [4.343402, 0.835889, 9.460622], [2.891277, 3.341898, 9.464377], [1.447072, 0.840462, 9.464377], [1.44687, 4.190067, 11.843463], [-0.009667, 1.66727, 11.843463], [4.343545, 4.17936, 11.808327], [2.904596, 1.666584, 11.842162]]}}, {"cell": "close-packed stack, one Pt in layer 2 from a fault", "k_mesh": [15, 15, 5], "energy_eV": -187427.5658017421, "stress_GPa": [[0.1119, -0.0079, -0.0006], [-0.0079, 0.1028, 0.0004], [-0.0006, 0.0004, -0.1952]], "total_site_moment_bohr_magnetons": 0.0, "start_made_by": "the ideal lattice", "start_angstrom": {"symbols": ["Ag", "Ag", "Ag", "Ag", "Pt", "Ag", "Ag", "Ag", "Ag", "Ag", "Ag", "Ag", "Ag", "Ag", "Ag", "Ag", "Ag", "Ag", "Ag", "Ag", "Ag", "Ag", "Ag", "Ag"], "cell": [[5.791205, -0.0, 0.0], [2.895602, 5.01533, 0.0], [-1.447801, 0.835888, 14.185496]], "positions": [[0.0, 0.0, 0.0], [1.447801, 2.507665, 0.0], [2.895602, -0.0, 0.0], [4.343403, 2.507665, 0.0], [1.447801, 0.835888, 2.364249], [2.895602, 3.343553, 2.364249], [4.343403, 0.835888, 2.364249], [5.791205, 3.343553, 2.364249], [2.895602, 1.671777, 4.728499], [4.343403, 4.179442, 4.728499], [5.791205, 1.671777, 4.728499], [7.239006, 4.179442, 4.728499], [4.343403, 2.507665, 7.092748], [5.791205, 5.01533, 7.092748], [1.447801, 2.507665, 7.092748], [2.895602, 5.01533, 7.092748], [5.791205, 3.343553, 9.456997], [4.343403, 0.835888, 9.456997], [2.895602, 3.343553, 9.456997], [1.447801, 0.835888, 9.456997], [1.447801, 4.179442, 11.821247], [-0.0, 1.671777, 11.821247], [4.343403, 4.179442, 11.821247], [2.895602, 1.671777, 11.821247]]}, "relaxed_by_dft_angstrom": {"symbols": ["Ag", "Ag", "Ag", "Ag", "Pt", "Ag", "Ag", "Ag", "Ag", "Ag", "Ag", "Ag", "Ag", "Ag", "Ag", "Ag", "Ag", "Ag", "Ag", "Ag", "Ag", "Ag", "Ag", "Ag"], "cell": [[5.791205, 0.0, 0.0], [2.895602, 5.01533, 0.0], [-1.447801, 0.835888, 14.185496]], "positions": [[0.010067, 0.005736, 0.028776], [1.447867, 2.496079, 0.028776], [2.886139, 0.005464, 0.030318], [4.343452, 2.507637, -0.005585], [1.447854, 0.835858, 2.371124], [2.895108, 3.343838, 2.368316], [4.343543, 0.835312, 2.368583], [5.791774, 3.343721, 2.368583], [2.886565, 1.666628, 4.703436], [4.343343, 4.189843, 4.703436], [5.799676, 1.666886, 4.70309], [7.238723, 4.179605, 4.742893], [4.343218, 2.507772, 7.056676], [5.789641, 5.016233, 7.087316], [1.448, 2.506141, 7.086756], [2.897021, 5.015919, 7.086756], [5.788868, 3.342129, 9.44992], [4.343469, 0.838624, 9.44992], [2.89782, 3.342273, 9.455444], [1.44756, 0.836028, 9.453342], [1.443611, 4.181861, 11.827877], [0.00047, 1.671505, 11.82574], [4.347895, 4.182527, 11.831734], [2.895177, 1.666344, 11.831734]]}}, {"cell": "close-packed stack, one Pt in layer 3 from a fault", "k_mesh": [15, 15, 5], "energy_eV": -187427.57528495372, "stress_GPa": [[0.1015, -0.008, -0.0015], [-0.008, 0.0923, 0.0009], [-0.0015, 0.0009, -0.1657]], "total_site_moment_bohr_magnetons": 0.0, "start_made_by": "the ideal lattice", "start_angstrom": {"symbols": ["Ag", "Ag", "Ag", "Ag", "Ag", "Ag", "Ag", "Ag", "Pt", "Ag", "Ag", "Ag", "Ag", "Ag", "Ag", "Ag", "Ag", "Ag", "Ag", "Ag", "Ag", "Ag", "Ag", "Ag"], "cell": [[5.791205, -0.0, 0.0], [2.895602, 5.01533, 0.0], [-1.447801, 0.835888, 14.185496]], "positions": [[0.0, 0.0, 0.0], [1.447801, 2.507665, 0.0], [2.895602, -0.0, 0.0], [4.343403, 2.507665, 0.0], [1.447801, 0.835888, 2.364249], [2.895602, 3.343553, 2.364249], [4.343403, 0.835888, 2.364249], [5.791205, 3.343553, 2.364249], [2.895602, 1.671777, 4.728499], [4.343403, 4.179442, 4.728499], [5.791205, 1.671777, 4.728499], [7.239006, 4.179442, 4.728499], [4.343403, 2.507665, 7.092748], [5.791205, 5.01533, 7.092748], [1.447801, 2.507665, 7.092748], [2.895602, 5.01533, 7.092748], [5.791205, 3.343553, 9.456997], [4.343403, 0.835888, 9.456997], [2.895602, 3.343553, 9.456997], [1.447801, 0.835888, 9.456997], [1.447801, 4.179442, 11.821247], [-0.0, 1.671777, 11.821247], [4.343403, 4.179442, 11.821247], [2.895602, 1.671777, 11.821247]]}, "relaxed_by_dft_angstrom": {"symbols": ["Ag", "Ag", "Ag", "Ag", "Ag", "Ag", "Ag", "Ag", "Pt", "Ag", "Ag", "Ag", "Ag", "Ag", "Ag", "Ag", "Ag", "Ag", "Ag", "Ag", "Ag", "Ag", "Ag", "Ag"], "cell": [[5.791205, 0.0, 0.0], [2.895602, 5.01533, 0.0], [-1.447801, 0.835888, 14.185496]], "positions": [[0.000284, -0.000164, 0.039202], [1.448759, 2.507112, 0.006713], [2.895574, 0.000685, 0.007395], [4.342796, 2.507347, 0.007395], [1.457385, 0.841272, 2.395949], [2.895731, 3.332562, 2.395949], [4.334533, 0.841009, 2.396199], [5.791531, 3.343365, 2.3559], [2.895636, 1.671757, 4.729734], [4.343357, 4.179469, 4.730262], [5.791119, 1.671738, 4.72984], [7.238996, 4.179535, 4.72984], [4.33395, 2.502106, 7.064391], [5.791292, 5.026296, 7.064391], [1.456562, 2.502607, 7.063268], [2.895008, 5.015673, 7.1044], [5.791603, 3.343323, 9.41675], [4.341746, 0.836845, 9.450546], [2.894716, 3.341545, 9.447241], [1.449098, 0.83766, 9.447241], [1.44574, 4.179543, 11.819438], [-0.001119, 1.673511, 11.819438], [4.345753, 4.178085, 11.811008], [2.89681, 1.671079, 11.822471]]}}], "run_times": ["r²SCAN equation of state in the DFT code (1 atoms): 14 s on 16 vCPUs (Intel Xeon).", "vibrations with the learned potential PET-OMat (108 atoms): 63 s on 16 vCPUs (Intel Xeon).", "search for sites, and vibrations, with the learned potential PET-OMat (108 atoms): 65 s on 16 vCPUs (Intel Xeon).", "r²SCAN relaxation, 4 runs (24 to 108 atoms): 33 to 140 s each on 16 vCPUs (AMD EPYC, Intel Xeon).", "r²SCAN relaxation, 4 runs (24 atoms): 87 to 303 s each on 60 vCPUs (AMD EPYC).", "search for states of lower symmetry with the learned potential PET-OMat (24 atoms): 14 s on 16 vCPUs (Intel Xeon)."]}